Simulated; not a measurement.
{"formula": "LaN", "space_group": "Pmmn", "property": "band gap under pressure", "method": {"name": "r²SCAN, from cells of slightly less and more volume with the shape and atoms relaxed, at 0 K", "program": "dft", "known_error": "In our tests of r²SCAN on nine mostly stiff crystals without moments, the gap's dE/d ln V was on average 1.0 eV from the measured one and its dE/dP 7 meV per GPa, though a soft crystal's error per GPa can be many times that."}, "notes": ["The remaining notes are on the crystal's structure and ground state.", "A real form can lie above another if it is made at high pressure or temperature. DFT can also misrank two forms, as r²SCAN puts rutile above anatase, and hcp Co above bcc."], "caution": "The crystal's structure or ground state is in some doubt; see the notes after the results.", "structure": {"origin_choice": 2, "cell": {"a": 3.761, "b": 5.29, "c": 3.759}, "sites": [["La", "2a", 0.25, 0.25, 0.2437], ["N", "2b", 0.25, 0.75, 0.2181]], "relaxed_in": "r²SCAN", "starting_structure": "a calculated one from the Alexandria database"}, "values": {"gap_slope_with_pressure_meV_per_GPa": -57.2, "gap_slope_with_log_volume_eV": 6.9, "least_direct_gap_slope_with_log_volume_eV": 7.45, "hydrostatic_bulk_modulus_GPa": 121}, "measured": ["The measured bulk modulus is 135 GPa, at 300 K, by high-pressure x-ray diffraction, on a powder, for the crystal whose published structure has space group Fm-3m (Schneider et al., Journal of Applied Physics, 2012).", "A bulk modulus that is fitted to volumes under pressure depends on how fast the fit lets it rise with pressure, and can be off by several per cent. At room temperature it also tends to lie below its value at 0 K.", "Measured on LaN (Fm-3m): bulk modulus 135.5 GPa (powder, high-pressure XRD)."], "ground_state": {"method": "r²SCAN", "program": "dft", "energy_above_hull_meV_per_atom": 11, "band_gap_eV": 0.33, "magnetic_order": "none"}, "notes_on_the_results": {"notes": ["With 1% less and more volume (steps of 0.01 in ln V), and the shape and atoms relaxed, the pressure changes by +1.24 and −1.17 GPa, which is a bulk modulus of 121 GPa. Each 1% of volume changes a by 0.36%, b by 0.26% and c by 0.38%.", "The r²SCAN gap changes by −69 meV when squeezed and by +69 meV when stretched, so dE/d ln V is 6.90 eV and dE/dP is −57.2 meV per GPa.", "The least direct gap changes by −75 meV when squeezed and by +74 meV when stretched, so its dE/d ln V is 7.45 eV and its dE/dP is −61.7 meV per GPa.", "The remaining notes are on the crystal's structure and ground state.", "The crystal lies 11 meV per atom above another structure of this formula, one from our own calculations in space group I4mm.", "In r²SCAN, a gap as narrow as this crystal's is often half the real one, or less."]}, "run_times": {"this_property": ["r²SCAN relaxation in a fixed cell, 8 runs (4 atoms, 490 k-points): from 8 s (1 step) to 19 s (4 steps) on 4 vCPUs (AMD EPYC), summing to 1.7 min.", "r²SCAN single point with band energies, 3 runs (4 atoms): from 7 s (294 k-points, bands at 75 k-points) to 7 s (280 k-points, bands at 76 k-points) on 4 vCPUs (AMD EPYC), summing to 21 s.", "Together these used 8.3 vCPU-minutes."]}}